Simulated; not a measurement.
{"formula": "TlAlF4", "space_group": "I4/mcm", "property": "refractive index and optical absorption", "method": {"name": "r²SCAN by independent particles, moved to HSE06's gap, without excitons, local fields, phonons or spin–orbit coupling", "program": "dft", "known_error": "In our tests on 54 crystals with direct gaps over 1.2 eV, it missed the refractive index measured below the gap by 3% on average, while Abbe numbers were about a quarter too high, and absorption near the edge was often only half the measured."}, "notes": ["If p, d or f levels of Tl form a band edge, spin–orbit coupling mixes them, which can brighten a weak or forbidden transition, though not one that parity forbids, and can shrink the spread between polarisations.", "The onsets share the error of HSE06's gap. In our tests on ten halides of Tl or Pb, HSE06 without spin–orbit coupling missed the measured gap by 0.3 eV on average, either way.", "In our tests on five halides of Tl or Pb, HSE06's gap with the coupling was 0.4 to 1.0 eV narrower than the measured one.", "Coordinates of k are in the reciprocal axes of the conventional cell.", "The remaining notes are on the crystal's structure and ground state.", "Without spin–orbit coupling, the gap in r²SCAN of a halide of Tl or Pb is typically about 10% too narrow.", "With spin–orbit coupling a gap in r²SCAN is usually too narrow, so it needn't be nearer the real one than the gap without."], "caution": "Some of these results are doubtful; see the notes after them.", "structure": {"cell": {"a": 5.094, "c": 12.707}, "sites": [["Tl", "4b", 0, 0.5, 0.25], ["Al", "4c", 0, 0, 0], ["F", "8f", 0, 0, 0.1394], ["F", "8h", 0.2052, 0.7052, 0]], "relaxed_in": "r²SCAN", "starting_structure": "a calculated one from the Materials Project"}, "values": {"refractive_index_at_long_wavelengths": 1.68, "electronic_permittivity": 2.83, "refractive_index_at_589_nm": 1.71, "refractive_index_at_589_nm_by_polarisation": {"across c": 1.73, "along c": 1.66}, "birefringence_at_long_wavelengths": 0.063, "birefringence_at_589_nm": 0.073, "abbe_number": 35, "onset_of_direct_absorption_at_1_per_μm_eV": 5.46, "onset_above_band_gap_eV": 0.05, "onset_of_direct_absorption_at_10_per_μm_eV": 5.53, "direct_absorption_at_589_nm_per_μm": 0, "efficiency_of_an_ideal_solar_cell_0.5_μm_thick_by_direct_absorption_percent": 0.0}, "ground_state": {"method": "r²SCAN", "program": "dft", "energy_above_hull_meV_per_atom": 0, "magnetic_order": "none"}, "notes_on_the_results": {"notes": ["Every transition is moved up by 0.71 eV, which makes the least direct gap 5.42 eV, as in HSE06. That is also its band gap.", "The transition across r²SCAN's least direct gap, at the zone-boundary point k = (0.5, 0.5, 0), is forbidden or nearly so: its Kane energy 2|p|²/m is under 0.01 eV. The first transition at that point whose mean Kane energy is 1 eV or more lies 0.07 eV higher.", "Some polarisation reaches 1 per μm at 5.46 eV, and at 6.72 eV all of them do, a spread of 1.26 eV. By axis, it is first reached at 5.46 eV across c and 6.72 eV along c.", "Up to 12 eV, the mean ε₂, smoothed, has a peak of 4.9 at 8.1 eV.", "Spin–orbit coupling, which is left out, narrows the least direct gap by 0.24 eV, and may move the onsets by as much."]}, "run_times": {"this_property": ["HSE06 single point with band energies (12 atoms, 32 k-points, bands at 1 k-point): 11 s on 16 vCPUs (AMD EPYC).", "r²SCAN single point with independent-particle optics, 2 runs (12 atoms, 147 k-points): 7 s (1 k-point for the optics, 23 empty bands) and 57 s (37 empty bands) on 4 vCPUs (AMD EPYC).", "Together these used 7.2 vCPU-minutes."]}}